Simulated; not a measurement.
{"formula": "Cu5F8", "space_group": "C2/m", "property": "magnetic ordering temperature, exchange couplings and magnons", "method": {"name": "r²SCAN+U (U = 3 eV on Cu) fit to collinear orders' energies, with a classical Monte Carlo", "program": "The DFT code and UppASD 6.0.2", "known_error": "Our tests had too few crystals with such spins to give its error."}, "notes": ["These values belong to the calculated collinear order, which may well not be the real one, and another order would have others.", "The couplings are from the energies of collinear orders, with the relaxed crystal held. 25 runs were made, in cells of up to 26 atoms. The k-meshes have 60 to 120 points.", "The Curie–Weiss temperature is much rougher than an ordering temperature, and can have the wrong sign where couplings compete.", "With the same couplings, quantum spins S would have mean-field and Curie–Weiss temperatures (S + 1)/S times as large as these classical ones.", "With a U the couplings and magnons may still be too strong. Classical spins order too low, which can hide that in the temperature.", "An element's sites are numbered as they come in the structure.", "The remaining notes are on the crystal's structure and ground state.", "In our tests on five chlorides and bromides, the gap in r²SCAN with a U was up to 1.5 eV too narrow. We have tested no fluoride, whose gap may be several eV too narrow.", "r²SCAN+U can choose the wrong magnetic order, or give one to a crystal that really has none."], "caution": "The crystal's structure or ground state is in some doubt; see the notes after the results.", "values": {"neel_temperature_K": null}, "structure": {"cell": {"a": 9.025, "b": 6.008, "c": 7.149, "beta": 126.73}, "sites": [["Cu", "2a", 0, 0, 0], ["Cu", "4h", 0, 0.2516, 0.5], ["Cu", "4i", 0.3464, 0, -0.0264], ["F", "4i", 0.1731, 0, 0.6206], ["F", "4i", 0.3273, 0, 0.3514], ["F", "8j", 0.0431, 0.2183, 0.8441]], "relaxed_in": "r²SCAN+U (U = 3 eV on Cu)", "starting_structure": "a calculated one from the Alexandria database"}, "ground_state": {"method": "r²SCAN+U", "program": "dft", "energy_above_hull_meV_per_atom": 109, "magnetic_order": "antiferromagnetic", "kind_of_order_is_decided_in_this_method": false}, "notes_on_the_results": {"notes": ["Without a U, this fit gave KCuF₃ five times its measured temperature, so with spins on Cu none of the figures below is given as a value.", "They are fitted to E = −Σ J e·e over pairs of unit vectors, so a positive J favours parallel spins. There are 16 couplings, out to 7.1 Å, which take in those of longer bonds. Of the couplings, 6 are too small to tell from none, and taken as none. The fit misses the energies by 0.02 meV per spin, where those energies span 4.5 meV per spin. The spins are Cu1 1.0 and Cu2 1.0 μB, by the orders' net moments.", "The chief couplings in meV, each with the first atom's number of such neighbours and how their spins lie: Cu2–Cu2 +1.21 (1 at 2.98 Å, parallel), −2.47 (1 at 3.02 Å, opposed), −0.11 (2 at 6.01 Å, opposed), +0.02 (4 at 6.47 Å, half opposed); Cu1–Cu2 +0.86 (4 at 3.88 Å, half opposed), +0.50 (4 at 4.01 Å, parallel), +0.04 (4 at 5.74 Å, half opposed), +0.09 (4 at 5.85 Å, opposed); Cu1–Cu1 +0.03 (4 at 5.42 Å, half opposed), −0.32 (2 at 6.01 Å, opposed).", "All of one atom's couplings add up to: Cu1 +2.28, Cu2 +4.73 meV. In such a sum each counts as positive where it favours this order. In the model, parallel spins lie 0.53 meV per spin above this order, with the structure held.", "Cooled in UppASD, the model ends in a spiral or canted state, 0.21 meV per spin below this order. That gain is 9.5% of the cooled state's energy. In that state the Cu1–Cu2 pairs at 3.88 Å that are opposed in this order have a mean cosine of +0.29, and the Cu1–Cu2 pairs at 3.88 Å that are parallel in this order have a mean cosine of +0.31.", "In a classical Monte Carlo (UppASD) the cooled state orders at 7.7 K, against 17 K in mean field. That state isn't the collinear order that was calculated. The Curie–Weiss temperature is +11 K for these classical spins.", "The remaining notes are on the crystal's structure and ground state.", "The crystal's relaxation moved far from the starting structure.", "Started from a learned potential's guess instead, DFT relaxes the crystal into another form, with space group P-1 and 12.10 Å³ per atom, which is 11 meV per atom lower, and which the energy above the hull doesn't count.", "The lowest calculated mixture of competing phases rests on the fitted energy of Cu, with which that metal's compounds are usually off by 0.1 eV for each of its atoms, and seldom by over 0.3. Alloys and other metal-rich compounds of Cu are left out in r²SCAN+U, and one of them might lower the mixture.", "The magnetic order is undecided, since the lowest states are too close to rank with confidence.", "The gap depends on the order: in r²SCAN+U and on the same k-points, another state, with a net moment of 3.0 μB per formula unit, has a gap that is 0.13 eV narrower."]}, "run_times": {"this_property": ["r²SCAN+U single point, 22 runs (26 atoms, spin-polarised): from 16 s (60 k-points) to 58 s (72 k-points) on 16 vCPUs (AMD EPYC), summing to 9.8 min.", "r²SCAN+U single point, 3 runs (13 atoms, 120 k-points, spin-polarised): 24 to 37 s each on 4 vCPUs (AMD EPYC), summing to 86 s.", "UppASD, classical Heisenberg Monte Carlo temperature scan with the model's ground state (6 spins and 54 couplings per cell, supercells of some thousands of spins): 37 s on 16 vCPUs (AMD EPYC).", "Together these used 2.9 vCPU-hours."]}}